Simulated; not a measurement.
{"formula": "U2N2Se", "space_group": "P-3m1", "property": "surface energy and work function", "of": {"face": "(1 0 -1 0)", "termination": "half a plane of UN, with half a plane of UN at 1.11 Å and Se at 2.22 Å beneath it as cut"}, "method": {"name": "r²SCAN on a slab", "program": "dft", "known_error": "In our r²SCAN tests on four faces of Fe and Ni, work functions were 0.25 to 1.0 eV too low, and Fe's mean surface energy matched measurement; other magnets' are untested."}, "notes": ["The slab was started in the crystal's magnetic order, and no other was tried at the face.", "Its f electrons can settle in other orbitals than the crystal's, which isn't checked directly. In our tests that moved a metal's surface energy by about 0.1 J/m², and made an oxide's far too high.", "The surface stress is rough: in our test on one face of a metal, it went from 0.8 to 1.9 N/m with the mesh and the thickness.", "The moments are sizes, for each element's outermost atoms, however deep those lie. Each is within a sphere whose radius is about 0.4 of its atom's shortest bond, so a change in that bond at the face changes the value by that alone.", "The cut isn't flat, but goes round some atoms.", "The cut breaks 11.1 U–Se (3.04 Å) and 7.4 U–N (2.28 Å) bonds per nm², for the two new faces together.", "The slab is bare and stoichiometric. A learned potential (PET-OMat) chose its cut and starting positions, from which r²SCAN relaxed it. A reconstruction may have been missed, and no other thickness was tried.", "The values leave out spin–orbit coupling.", "The remaining notes are on the crystal's structure and ground state.", "A partly filled 5f shell has several states in r²SCAN, and a calculation can end in one that is up to 0.1 eV per atom above the lowest, with another gap and another ranking of the magnetic orders. In our tests, r²SCAN's volumes for metals with moments on uranium ran from 4% too small to 7% too large. In our tests against measurement, r²SCAN bound U₂N₃ too strongly, by 0.12 to 0.15 eV per atom, though it had UN's formation energy right.", "DFT can miss strong correlation in the 5f bands of uranium, so the real states at the Fermi level may be quite different.", "r²SCAN can give a metal moments that are too large, or that the real one lacks, and can choose the wrong order."], "caution": "The crystal's structure or ground state is in some doubt; see the notes after the results.", "values": {"surface_energy_J_per_m2": 1.19, "work_function_eV": 2.47, "tensile_surface_stress_averaged_over_directions_N_per_m": 0.5, "outer_atoms_move_out_from_slab_middle_A": {"U": -0.18, "N": -0.16}, "moment_within_spheres_of_topmost_atoms_μB": {"U": 1.57}, "their_moment_within_spheres_in_the_crystal_μB": {"U": 1.55}}, "structure": {"cell": {"a": 3.841, "c": 7.009}, "sites": [["U", "2d", "1/3", "2/3", 0.2975], ["N", "2d", "1/3", "2/3", 0.6263], ["Se", "1a", 0, 0, 0]], "relaxed_in": "r²SCAN", "starting_structure": "a calculated one from the Materials Project", "slab": {"atoms": 40, "thickness_A": 13.3, "surface_cell": {"a": 3.84, "b": 14.02, "gamma": 90.0}}}, "ground_state": {"method": "r²SCAN", "program": "dft", "energy_above_hull_meV_per_atom": 0, "magnetic_order": "antiferromagnetic"}, "notes_on_the_results": {"notes": ["Another cut of this face gives 1.27 J/m².", "The remaining notes are on the crystal's structure and ground state.", "Learned potentials relaxed some other structures of this formula and put them higher, and DFT didn't calculate them, so one may still be lower.", "The ground state's moments on uranium are the spins alone, without the orbital moments that spin–orbit coupling brings. The real moments on uranium, and their order, may be quite different, and in many such metals they vanish."]}, "run_times": {"this_property": ["The learned potential PET-OMat, first guess at the structure, which DFT may not use (10 atoms): 6 s on 4 vCPUs (Intel Xeon).", "The learned potential PET-OMat, screening and relaxations of candidate slabs, 3 runs (at most 96 atoms): from 18 s (1 face) to 78 s (13 faces) on 16 vCPUs, summing to 2.1 min.", "r²SCAN relaxation in a fixed cell, 5 runs (spin-polarised, cell with vacuum): from 31 s (10 atoms, 100 k-points, 5 steps) to 9.4 min (40 atoms, 30 k-points, 7 steps) on 16 vCPUs (Intel Xeon), summing to 22 min.", "r²SCAN single point, 9 runs (spin-polarised): from 25 s (10 atoms, 1,125 k-points) to 7.5 min (40 atoms, 60 k-points, cell with vacuum) on 16 vCPUs (Intel Xeon), summing to 32 min.", "Together these used 15 vCPU-hours.", "These runs were for 5 cuts of its faces together."]}}